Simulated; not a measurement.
{"formula": "Ag2ZnSnS4", "space_group": "I-4", "property": "Mössbauer parameters", "of": {"nucleus": "119Sn"}, "method": {"name": "r²SCAN", "program": "dft", "known_error": "In our tests its isomer shifts missed 27 measured ones by 0.12 mm/s on average, and its splittings were typically a quarter off, and too large for tin(II)."}, "notes": ["The parameters are for atoms at rest. Velocities are for the γ ray of 23.87 keV. The splitting has the sign of eQVzz, for the excited level's tabulated quadrupole moment Q of −132 mb (Stone, IAEA, INDC(NDS)-0833, 2021).", "The isomer shift is against CaSnO₃ or SnO₂, from the density at the nucleus by a straight line that is fitted to the measured shifts of 27 sites. How well it ranks similar crystals hasn't been tested.", "Spin–orbit coupling is left out, which can move the gradients at and beside Sn. In our tests it moved some heavy elements' by next to nothing, and Bi's in Bi₂Se₃ by over half.", "The remaining notes are on the crystal's structure and ground state.", "r²SCAN puts Cu's and Ag's filled d levels too high, so such a compound's gap is typically 0.6 to 1.1 eV too narrow, and can close."], "values": {"sites": {"Sn": {"isomer_shift_mm_per_s": 1.43, "quadrupole_splitting_mm_per_s": 0.06, "Vzz_1e21_V_per_m2": -0.67, "asymmetry": 0, "Vzz_axis": "along c"}}}, "structure": {"cell": {"a": 5.818, "c": 10.861}, "sites": [["Ag", "2a", 0, 0, 0], ["Ag", "2c", 0, 0.5, 0.25], ["Zn", "2b", 0, 0, 0.5], ["Sn", "2d", 0, 0.5, 0.75], ["S", "8g", 0.2238, 0.2448, 0.6213]], "relaxed_in": "r²SCAN", "starting_structure": "a calculated one from the Alexandria database"}, "ground_state": {"method": "r²SCAN", "program": "dft", "energy_above_hull_meV_per_atom": 0, "magnetic_order": "none"}, "notes_on_the_results": {"notes": ["By Löwdin's projections, Sn's valence shell holds 1.19 s and 1.95 p electrons, of which the p orbital along the axis of Vzz holds 0.66 electrons, and the two across it 0.65 each on average. These counts move charge from anions to cations, so they compare only between sites with like neighbours, and to about 0.03 electron. In our tests an imbalance of under 0.2 electron followed the gradient poorly. In a few test crystals an s electron was worth about +3.6 mm/s of shift, and a p electron −0.4."]}, "run_times": {"this_property": ["r²SCAN single point with electric field gradients (8 atoms, 200 k-points): 15 s on 4 vCPUs (AMD EPYC).", "r²SCAN single point (8 atoms, 200 k-points): 20 s on 4 vCPUs (AMD EPYC).", "Together these used 2.3 vCPU-minutes."]}}